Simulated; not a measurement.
{"formula": "Ag2CuSnSe4", "space_group": "I-4", "property": "surface energy and work function", "of": {"face": "(0 0 1)", "terminations": ["AgCu, with 2 Se at 1.33 Å beneath it as cut", "2 Se, with AgSn at 1.50 Å beneath it as cut"]}, "method": {"name": "r²SCAN+rVV10 on a slab", "program": "dft", "known_error": "In our r²SCAN tests, work functions were 0.2 eV too low on average and up to 0.7 (37 faces of 16 crystals), and five elements' mean surface energies within 21% of measurement; compounds' are untested."}, "notes": ["The surface stress is rough: in our test on one face of a metal, it went from 0.8 to 1.9 N/m with the mesh and the thickness.", "The cut breaks 5.7 Ag–Se (2.61 Å) and 5.7 Cu–Se (2.37 Å) bonds per nm², for the two new faces together.", "The slab's two sides differ, so its energy and stress are their means, and any pair of numbers is in the order of the terminations.", "The slab is bare and stoichiometric. A learned potential (PET-OMat) chose its cut and starting positions, from which r²SCAN+rVV10 relaxed it, with its middle held. A reconstruction may have been missed, and no other thickness was tried.", "The values leave out spin–orbit coupling."], "caution": "Some of these results are doubtful; see the notes after them.", "structure": {"cell": {"a": 5.938, "c": 11.357}, "sites": [["Ag", "2a", 0, 0, 0], ["Ag", "2c", 0, 0.5, 0.25], ["Cu", "2b", 0, 0, 0.5], ["Sn", "2d", 0, 0.5, 0.75], ["Se", "8g", 0.2306, 0.2366, 0.6176]], "relaxed_in": "r²SCAN+rVV10", "starting_structure": "a calculated one from the Alexandria database", "slab": {"atoms": 48, "thickness_A": 17.0, "surface_cell": {"a": 8.4, "b": 8.4, "gamma": 90.0}}}, "values": {"mean_surface_energy_J_per_m2": 0.54, "work_function_eV": [5.08, 5.08], "mean_tensile_surface_stress_averaged_over_directions_N_per_m": 0.4, "outer_atoms_move_out_from_slab_middle_A": [{"Ag": {"least": -1.8, "greatest": -1.58}, "Cu": -1.19}, {"Se": 0.05}]}, "ground_state": {"method": "r²SCAN+rVV10", "program": "dft", "energy_above_hull_meV_per_atom": 27, "magnetic_order": "none"}, "notes_on_the_results": {"notes": ["Relaxing forms new Se–Se bonds of 2.38 Å, and doubles the face's cell.", "It moves Ag atoms by up to 2.6 Å, so the values are of a face that has rearranged, and may no longer end as it was cut.", "Another cut of this face gives 0.59 J/m², as the mean of its two sides.", "Another cut of this face gives 0.64 J/m², as the mean of its two sides."]}, "run_times": {"this_property": ["The learned potential PET-OMat, first guess at the structure, which DFT may not use (8 atoms): 25 s on 4 vCPUs (AMD EPYC).", "The learned potential PET-OMat, screening and relaxations of candidate slabs, 3 runs (at most 112 atoms): from 72 s (1 face) to 6.3 min (14 faces) on 16 vCPUs, summing to 9.9 min.", "r²SCAN+rVV10 relaxation in a fixed cell, 7 runs (cell with vacuum): from 65 s (24 atoms, 36 k-points, 6 steps) to 10 min (48 atoms, 25 k-points, 7 steps) on 16 vCPUs, summing to 30 min.", "r²SCAN+rVV10 single point, 12 runs: from 48 s (8 atoms, 1,024 k-points) to 7.4 min (48 atoms, 50 k-points, cell with vacuum) on 16 vCPUs, summing to 25 min.", "Together these used 17 vCPU-hours.", "These runs were for 7 cuts of its faces together."]}}